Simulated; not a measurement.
{"formula": "Ta4Mn3Ru", "space_group": "Pmmm", "property": "plasma frequency and Fermi velocity", "method": {"name": "r²SCAN", "program": "The DFT code and BoltzTraP2 26.3.1", "known_error": "In our tests on 28 metals, its plasma frequencies missed the measured ones by 13% in the median and were mostly too high, most of all in the magnets Fe and FeSn, at 1.7 and 2.6 times the measured."}, "notes": ["BoltzTraP2 interpolated the bands from 306 irreducible k-points. The sums over the Fermi surface are at 300 K, without spin–orbit coupling. The plasma frequency is Drude's, unscreened. All electrons are taken to have one mean free path λ, which isn't calculated. Correlations that make electrons heavier are left out."], "structure": {"cell": {"a": 3.074, "b": 4.36, "c": 8.674}, "sites": [["Ta", "1a", 0, 0, 0], ["Ta", "1c", 0, 0, 0.5], ["Ta", "2r", 0, 0.5, 0.2406], ["Mn", "1f", 0.5, 0.5, 0], ["Mn", "2s", 0.5, 0, 0.25], ["Ru", "1h", 0.5, 0.5, 0.5]], "relaxed_in": "r²SCAN", "starting_structure": "a calculated one from the Alexandria database"}, "values": {"plasma_frequency_eV": 4.14, "rms_fermi_velocity_1e5_m_per_s": 6.09, "resistivity_times_mean_free_path_1e-16_ohm_m2": 17.8, "lowest_plasma_frequency_eV": 3.45, "highest_plasma_frequency_eV": 4.46, "resistivity_times_mean_free_path_along_best_axis_1e-16_ohm_m2": 15.5, "resistivity_times_mean_free_path_along_worst_axis_1e-16_ohm_m2": 25.0}, "ground_state": {"method": "r²SCAN", "program": "dft", "energy_above_hull_meV_per_atom": 8, "magnetic_order": "none"}, "notes_on_the_results": {"notes": ["The plasma frequency is 4.46 eV along a, 4.43 along b and 3.45 along c, with a root mean square of 4.14. On their own k-mesh, these sums have 0.26 states per eV and atom at the Fermi level.", "The resistivity times λ is 15.5 × 10⁻¹⁶ Ω m² along b, 15.5 along a and 25.0 along c, with a harmonic mean of 17.8."]}, "run_times": {"this_property": ["r²SCAN single point with band energies (8 atoms, 420 k-points, bands at 120 k-points): 21 s on 4 vCPUs (AMD EPYC).", "r²SCAN single point with band energies, 2 runs (8 atoms, 420 k-points): 10 s (bands at 306 k-points) and 11 s (bands at 320 k-points) on 16 vCPUs (AMD EPYC).", "BoltzTraP2, band interpolation and Boltzmann transport, 2 runs (8 atoms): 6 s (9 bands, 120 irreducible k-points) and 7 s (11 bands, 306 irreducible k-points) on 4 vCPUs (AMD EPYC).", "Together these used 7.9 vCPU-minutes."]}}